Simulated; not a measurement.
{"subject": "Diffusion of one Sn adatom at an A step (with a square microfacet) of Ni(111)", "series": ["Adatoms at an A step (with a square microfacet) of Ni(111), in which the adatom changes", "Sn adatoms at an A step (with a square microfacet) of metals' close-packed faces, in which the substrate's metal changes"], "substrate": "The cell has Ni₈₀ and one adatom, in 10.05 × 10.36 Å at 90°, and is 24.1 Å high. It was cut from the fcc crystal (a = 3.554 Å in RPBE), with close-packed rows along x, and its lowest 40 atoms are held. The slab is the vicinal (3 2 2) face, whose straight steps have no kinks and lie only four or five rows apart. In RPBE the slab's moments of over 0.3 μB are all parallel. The clean slab was relaxed in each semilocal method, also from one random shake, which found nothing lower by over 0.02 eV. No other reconstruction was tried, whatever the real face does.", "method": {"RPBE": "Plane-wave PAW in the DFT code, with a cutoff of 420 eV (the middle of a smooth one), 3 × 3 k-points centred on Γ, Gaussian smearing of 0.15 eV extrapolated to zero, and a dipole correction. Spin is collinear, with a free moment. Each site and saddle is converged to 0.03 eV/Å on DFT's own forces, and each saddle's DFT curvature along its path is negative or nearly zero, unless a doubt says otherwise. Forces had an SCF tolerance of 1e-6 eV an atom, which is looser than the default. Each energy had the default, and the program's search for lower electronic states. In a magnetic slab that search keeps the order of the slab's moments.", "r²SCAN+rVV10": "Converged in the same way at its own lattice constant (-2.5%), with a cutoff of 510 eV. Its points began at RPBE's, and it had no search of its own for other sites or paths.", "search": "The learned potential PET-OMat-S v1.0.0, corrected to this case's 34 RPBE points, proposed the structures. From 18 unlike places it found 6 sites and traced 4 paths between sites, and 3 exchanges with one surface atom, of which DFT followed the lowest if it came within about 0.6 eV of the hops. Every energy here is DFT's, but which sites a saddle joins, and the stability of each point in other directions, rest on that corrected potential.", "left_out": "The energies have no zero-point or thermal part, and no spin–orbit coupling. The cell is neutral, and the surface has no defects but those named."}, "known_errors": ["Against 5 measured barriers along steps, r²SCAN+rVV10's median error is 35% (0.27 eV), and against 10 measured Ehrlich–Schwoebel barriers it is 0.15 eV (120% of their mean size), with 0.68 eV the worst. PBEsol's are 39% and 136%, and RPBE's 30% and 98%. Always guessing the median measured value would err by 18% and 0.05 eV (44%), so both miss our marks. It was noticed afterwards that one measured descent probably counts from a trap at the step's brink. Counted so, r²SCAN+rVV10's median error falls to 0.10 eV (85%), which still misses. Real steps have kinks, at which descent can be easier. On flat faces, mostly of metals, r²SCAN+rVV10's barriers have a median error of 26% against 87 measurements, which misses our mark of 20%.", "Against 26 measured adsorption energies of metal atoms, nearly all on metals, r²SCAN+rVV10's median error is 26% (0.53 eV; always guessing the measured median gives 15%), and it binds too strongly in 21. That misses our mark of 10%.", "A harder search from other starts, begun on another potential, was made for 7 random cases of this sort (1 slower one had not ended, and may do worse). It changed none of 27 barriers by over 0.03 eV, and 1 more had a value in only one of the searches. Rearranged structures are only met by chance, and it met one over 0.1 eV below the usual search's lowest in none of those cases.", "In 4 random cases at steps, one more layer with a finer k-mesh and more vacuum changed barriers by a mean of 0.02 eV (4% of their mean size) and at most 0.05 eV, and adsorption energies by a mean of 0.01 eV (1% or less of their mean size) and at most 0.01 eV. It changed one case's Ehrlich–Schwoebel barriers by more, from +0.09 to -0.06 eV by a hop, and from -0.07 to -0.16 by exchange. Wider terraces weren't tried. "], "meanings": "An adsorption energy is from the clean slab and the free atom, and is negative where the atom binds. The terrace's hop runs along the step, between the first and second rows behind the edge's own. A barrier for descending counts from the lowest site at the brink, or from the terrace's if the brink has none. An Ehrlich–Schwoebel barrier is the descent's saddle less that of the terrace's hop. In an exchange the adatom takes the place of an atom of the edge, and pushes it out to the step's foot. Exchange on the terrace and along the foot isn't covered, though on some (100) faces it is the terrace's easier move.", "energies_eV": {"barrier for hopping on the terrace": {"RPBE": 0.061, "r²SCAN+rVV10": 0.109}, "barrier for hopping along the step's foot": {"RPBE": 0.237, "r²SCAN+rVV10": 0.276}, "barrier for descending by a hop": {"RPBE": 0.408, "r²SCAN+rVV10": 0.426}, "Ehrlich–Schwoebel barrier, by a hop": {"RPBE": 0.409}, "barrier for descending by exchange": {"RPBE": 0.512, "r²SCAN+rVV10": 0.563}, "Ehrlich–Schwoebel barrier, by exchange": {"RPBE": 0.514}, "energy at the step's foot, from the terrace": {"RPBE": -0.657, "r²SCAN+rVV10": -0.854}, "adsorption energy at the step's foot": {"RPBE": -4.331, "r²SCAN+rVV10": -5.185}}, "rates_per_second": {"about": "At 25, 100, 250 and 400 °C, for crossing one copy of that saddle from the site that its barrier counts from, by transition-state theory with no tunnelling or recrossing. Every method takes RPBE's prefactors, which treat the adatom alone, on a held slab, as a quantum harmonic oscillator. The prefactors haven't been checked against measurements, and an error of 0.1 eV in a barrier changes a rate 49-fold at 25 °C and 5.6-fold at 400 °C.", "hopping on the terrace": {"prefactor": "1.1e12, 1.1e12, 1.1e12, 1.1e12 (from vibrations of 1.5, 1.6 and 4.3 THz at the site, and 2.1 and 4.4 THz across the saddle)", "RPBE": "1.1e11, 1.7e11, 3.0e11, 4.0e11", "r²SCAN+rVV10": "1.7e10, 3.9e10, 1.0e11, 1.8e11"}, "hopping along the step's foot": {"prefactor": "2.1e12, 2.1e12, 2.1e12, 2.1e12 (from vibrations of 1.8, 3.0 and 3.5 THz at the site, and 2.4 and 3.8 THz across the saddle)", "RPBE": "2.1e8, 1.3e9, 1.1e10, 3.5e10", "r²SCAN+rVV10": "4.5e7, 3.9e8, 4.6e9, 1.8e10"}, "descending by a hop": {"prefactor": "1.1e12, 1.1e12, 1.1e12, 1.1e12 (from vibrations of 1.4, 1.6 and 4.3 THz at the site, and 2.1 and 4.4 THz across the saddle)", "RPBE": "1.3e5, 3.3e6, 1.2e8, 9.4e8", "r²SCAN+rVV10": "6.7e4, 1.9e6, 8.4e7, 6.9e8"}, "descending by exchange": {"prefactor": "1.1e12, 1.1e12, 1.1e12, 1.1e12 (assumed to be that for hopping on the terrace, so these rates may be tenfold off or more)", "RPBE": "2.5e3, 1.4e5, 1.3e7, 1.7e8", "r²SCAN+rVV10": "3.5e2, 2.9e4, 4.3e6, 7.0e7"}}, "sites_and_saddles_in_RPBE": {"terrace site": {"nearest_neighbours_A": "3 Ni at 2.57", "distance_beyond_the_edge's_row_A": -3.56, "height_over_the_edge's_row_A": 2.18, "most_displaced_atom_of_the_slab": "Ni, by 0.04 Å", "adatom's_Bader_charge_e": 0.44, "adatom's_Hirshfeld_moment_muB_along_the_top_layer's": -0.12, "change_in_the_work_function_eV": -0.24, "atoms_around_the_adatom_A": "Sn 0.00 0.00 0.00; Ni -1.28 0.28 -2.21; Ni 1.28 0.28 -2.21; Ni 0.00 -1.87 -1.77; Ni 0.00 2.40 -2.61; Ni -2.52 -1.84 -1.77; Ni 2.52 -1.84 -1.77"}, "saddle on the terrace": {"energy_over_the_terrace_site_eV": 0.061, "nearest_neighbours_A": "2 Ni at 2.51, 1 Ni at 2.93, 1 Ni at 3.00", "distance_beyond_the_edge's_row_A": -3.16, "height_over_the_edge's_row_A": 2.17, "most_displaced_atom_of_the_slab": "Ni, by 0.08 Å", "adatom's_Bader_charge_e": 0.44, "adatom's_Hirshfeld_moment_muB_along_the_top_layer's": -0.12, "change_in_the_work_function_eV": -0.24, "adatom's_rough_share_of_the_motion_along_the_path": 0.98, "atoms_around_the_adatom_A": "Sn 0.00 0.00 0.00; Ni 0.62 0.70 -2.33; Ni -0.70 -1.51 -1.88; Ni 1.83 -1.43 -1.80; Ni -1.90 0.66 -2.23; Ni 0.59 -3.54 -1.50; Ni 3.11 0.67 -2.28; Ni -0.66 2.79 -2.70; Ni -3.19 -1.46 -1.86"}, "site at the brink": {"energy_over_the_terrace_site_eV": 0.062, "nearest_neighbours_A": "2 Ni at 2.56, 1 Ni at 2.60", "distance_beyond_the_edge's_row_A": -1.4, "height_over_the_edge's_row_A": 2.16, "most_displaced_atom_of_the_slab": "Ni, by 0.04 Å", "adatom's_Bader_charge_e": 0.41, "adatom's_Hirshfeld_moment_muB_along_the_top_layer's": -0.11, "change_in_the_work_function_eV": -0.22, "atoms_around_the_adatom_A": "Sn 0.00 0.00 0.00; Ni -1.28 0.28 -2.20; Ni 1.28 0.28 -2.20; Ni 0.00 -1.83 -1.85; Ni 0.00 2.39 -2.60; Ni -2.51 -1.80 -1.82; Ni 2.51 -1.80 -1.82"}, "saddle of the descent by a hop": {"energy_over_the_terrace_site_eV": 0.47, "nearest_neighbours_A": "2 Ni at 2.48", "distance_beyond_the_edge's_row_A": 1.04, "height_over_the_edge's_row_A": 1.86, "most_displaced_atom_of_the_slab": "Ni, by 0.03 Å", "adatom's_Bader_charge_e": 0.42, "adatom's_Hirshfeld_moment_muB_along_the_top_layer's": -0.14, "change_in_the_work_function_eV": -0.29, "adatom's_rough_share_of_the_motion_along_the_path": 0.98, "atoms_around_the_adatom_A": "Sn 0.00 0.00 0.00; Ni 1.26 0.66 -2.02; Ni -1.27 0.66 -2.02; Ni 0.00 2.74 -2.37; Ni 1.26 -1.28 -3.57; Ni -1.26 -1.28 -3.57; Ni 0.00 0.85 -4.10"}, "saddle of the descent by exchange": {"energy_over_the_terrace_site_eV": 0.574, "nearest_neighbours_A": "1 Ni at 2.50, 1 Ni at 2.53, 1 Ni at 2.66, 1 Ni at 2.78", "distance_beyond_the_edge's_row_A": -0.61, "height_over_the_edge's_row_A": 1.68, "most_displaced_atom_of_the_slab": "Ni, by 1.15 Å, with its neighbours 1 Ni at 2.24, 1 Ni at 2.34, 1 Sn at 2.50, 1 Ni at 2.54, 1 Ni at 2.68 Å", "adatom's_Bader_charge_e": 0.31, "adatom's_Hirshfeld_moment_muB_along_the_top_layer's": -0.07, "change_in_the_work_function_eV": -0.13, "adatom's_rough_share_of_the_motion_along_the_path": 0.26, "atoms_around_the_adatom_A": "Sn 0.00 0.00 0.00; Ni -0.78 -1.93 -1.39; Ni 1.05 1.25 -1.93; Ni -1.48 1.18 -1.86; Ni 2.18 -0.91 -1.46; Ni -2.86 -0.86 -1.45; Ni 1.00 -0.73 -3.55; Ni -1.47 -0.74 -3.52; Ni -0.23 3.29 -2.31; Ni 3.52 1.16 -1.90"}, "site at the step's foot": {"energy_over_the_terrace_site_eV": -0.657, "nearest_neighbours_A": "1 Ni at 2.61, 4 Ni at 2.68", "distance_beyond_the_edge's_row_A": 2.37, "height_over_the_edge's_row_A": 0.28, "most_displaced_atom_of_the_slab": "Ni, by 0.05 Å", "adatom's_Bader_charge_e": 0.38, "adatom's_Hirshfeld_moment_muB_along_the_top_layer's": -0.06, "change_in_the_work_function_eV": -0.06, "atoms_around_the_adatom_A": "Sn 0.00 0.00 0.00; Ni 0.00 -1.80 -1.90; Ni 1.29 0.34 -2.32; Ni -1.29 0.34 -2.32; Ni 1.26 2.25 -0.72; Ni -1.26 2.25 -0.72; Ni 2.52 -1.79 -1.93; Ni -2.52 -1.79 -1.93; Ni 0.00 2.48 -2.81"}, "saddle along the step's foot": {"energy_over_the_terrace_site_eV": -0.42, "nearest_neighbours_A": "1 Ni at 2.54, 1 Ni at 2.65, 2 Ni at 2.72", "distance_beyond_the_edge's_row_A": 2.7, "height_over_the_edge's_row_A": 0.24, "most_displaced_atom_of_the_slab": "Ni, by 0.13 Å", "adatom's_Bader_charge_e": 0.41, "adatom's_Hirshfeld_moment_muB_along_the_top_layer's": -0.08, "change_in_the_work_function_eV": -0.09, "adatom's_rough_share_of_the_motion_along_the_path": 0.97, "atoms_around_the_adatom_A": "Sn 0.00 0.00 0.00; Ni 0.00 0.70 -2.45; Ni 0.00 2.54 -0.75; Ni -1.26 -1.45 -1.92; Ni 1.26 -1.45 -1.92; Ni -2.52 0.66 -2.31; Ni 2.52 0.66 -2.31; Ni -2.50 2.58 -0.75; Ni 2.51 2.58 -0.75; Ni 0.00 -3.59 -1.54; Ni -1.26 2.81 -2.83; Ni 1.26 2.81 -2.83"}}, "clean_surface": {"work_function_eV": {"RPBE": 4.68, "r²SCAN+rVV10": 4.78}, "largest_Hirshfeld_moment_of_an_atom_muB": {"RPBE": 0.77, "r²SCAN+rVV10": 0.92}}, "free_atom": {"moment_muB": {"RPBE": 2.0, "r²SCAN+rVV10": 2.0}}, "run_times": ["r²SCAN+rVV10 relaxation of a bulk metal in the DFT code (1 atoms): 9 s on 8 vCPUs (AMD EPYC).", "r²SCAN+rVV10 relaxation of a clean slab (80 atoms): 1,512 s on 16 vCPUs (Intel Xeon 6975P-C).", "RPBE relaxation of a bulk metal in the DFT code (1 atoms): 8 s on 8 vCPUs (AMD EPYC).", "RPBE relaxation of a clean slab, 2 runs (80 atoms): 69 to 337 s each on 16 vCPUs (AMD EPYC).", "search for sites and paths on the learned potential PET-OMat-S v1.0.0 (81 atoms): 104 s on 8 vCPUs (Intel Xeon).", "RPBE single points that steer the search in the DFT code, 7 runs (81 atoms): 11 to 20 s each on one H100.", "search for sites and paths on the learned potential PET-OMat-S v1.0.0, corrected to the DFT points so far, 4 runs (81 atoms): 102 to 186 s each on 8 vCPUs (AMD EPYC).", "RPBE points that settle a minimum, and its search for lower states, in the DFT code, 4 runs (81 atoms): 30 to 53 s each on one H100.", "RPBE points that settle a saddle, and its search for lower states, in the DFT code, 4 runs (81 atoms): 32 to 63 s each on one H100.", "RPBE single point of a clean slab, with the search for lower states, in the DFT code (80 atoms): 314 s on 16 vCPUs (AMD EPYC).", "RPBE states of a free atom in the DFT code (1 atoms): 39 s on 8 vCPUs (AMD EPYC).", "RPBE single points for the adatom's vibrations in the DFT code, 6 runs (81 atoms): 27 to 32 s each on one H100.", "r²SCAN+rVV10 single point of a clean slab, with the search for lower states, in the DFT code (80 atoms): 855 s on 16 vCPUs (Intel Xeon).", "r²SCAN+rVV10 states of a free atom in the DFT code (1 atoms): 259 s on 8 vCPUs (AMD EPYC).", "r²SCAN+rVV10 points that settle a minimum, and its search for lower states, in the DFT code, 3 runs (81 atoms): 41 to 54 s each on one H100.", "r²SCAN+rVV10 points that settle a saddle, and its search for lower states, in the DFT code, 4 runs (81 atoms): 52 to 74 s each on one H100."]}